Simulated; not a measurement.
{"formula": "Fe5Pd2Pt5", "space_group": "C2/m", "property": "Bader charges", "method": {"name": "r²SCAN, with Bader's analysis of the density", "program": "our DFT code", "known_error": "In our tests on over 100 crystals, our DFT code's and VASP's mean charges of an element differed by 0.01 e in the median, and by about 0.3 e at most, in perchlorates, where our DFT code's match a calculation with all the electrons."}, "notes": ["Sites are numbered by element in the order of the structure's list, and are given only where an element's atoms differ by 0.05 e or more.", "A Bader charge is not an oxidation state: in a salt it's usually smaller, and in an alloy it also counts how the atoms share the space.", "Our own script averages the atoms' charges, and gives any maximum of the density on a bond between two like atoms of a non-metal or metalloid to those atoms.", "Electrons between the atoms, as in an electride, count as an atom's unless the density has a maximum there.", "The values leave out spin–orbit coupling.", "The remaining notes are on the crystal's structure and ground state.", "r²SCAN puts the magnetic metals Cr, Fe and Co too low in energy beside many of their compounds, so one that has been made can seem unstable, most of all where that element is among its competing phases.", "r²SCAN can give a metal moments that are too large, or that the real one lacks, and can choose the wrong order."], "caution": "The crystal's structure or ground state is in some doubt; see the notes after the results.", "values": {"mean_charges_e": {"Fe": 0.69, "Pd": -0.11, "Pt": -0.65}, "charges_of_unlike_sites_e": {"Fe1": 0.9, "Fe2": 0.55, "Fe3": 0.72, "Pt1": -0.68, "Pt2": -0.51, "Pt3": -0.76}, "mean_basin_volumes_Å3": {"Fe": 10.4, "Pd": 15.0, "Pt": 17.7}}, "structure": {"cell": {"a": 13.655, "b": 2.772, "c": 10.663, "beta": 122.55}, "sites": [["Fe", "2a", 0, 0, 0], ["Fe", "4i", 0.1607, 0, 0.4827], ["Fe", "4i", 0.2842, 0, 0.2795], ["Pd", "4i", 0.0711, 0, 0.7607], ["Pt", "2d", 0, 0.5, 0.5], ["Pt", "4i", 0.3245, 0, 0.9668], ["Pt", "4i", 0.3846, 0, 0.7481]], "relaxed_in": "r²SCAN", "starting_structure": "a calculated one from the Alexandria database"}, "ground_state": {"method": "r²SCAN", "program": "our DFT code", "energy_above_hull_meV_per_atom": 66, "magnetic_order": "ferromagnetic"}, "notes_on_the_results": {"notes": ["The remaining notes are on the crystal's structure and ground state.", "The crystal's relaxation moved far from the starting structure."]}, "run_times": {"this_property": ["Our DFT code, r²SCAN single point with Bader charges (12 atoms, 576 k-points, spin-polarised): 1.9 min on 16 vCPUs (Intel Xeon)."]}}